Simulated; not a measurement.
{"material": "NiSi₂ on Ga₂AsSb(001)", "family": "semiconductors under one contact", "design": {"semiconductor": "Ga2AsSb", "face": "(001)", "contact": "NiSi2"}, "name": "NiSi₂ on Ga₂AsSb(001)", "semiconductor": "Ga2AsSb", "semiconductor_face": "(001)", "contact": "NiSi2", "contact_structure": "fluorite type", "contact_space_group": "Fm-3m", "spin": "none, so any magnetic order is left out", "terminating_element": null, "segregated_element": null, "method": "Periodic cells of alternating semiconductor and contact, each with two interfaces and its own orientation of the contact, which takes the strain. The learned potential PET-MAD chose each cell's endings and arrangement. Our DFT code then relaxed all but the semiconductor's middle in r²SCAN (PAW, 480 eV). A barrier joins r²SCAN's Fermi level to the bulk's HSE06 band edges through the electrostatic potential in that middle, with spin–orbit coupling in the valence edge. It and the interface energy are means of the cell's two interfaces. The interface energy is against the bulk semiconductor and the strained contact, whose strain energy is the learned potential's, at the chemical potentials given, which are in the middle of any range that is left free, and against the pure element for any added atoms. That with no reservoir has each cell at the potentials that favour it least, of those that the two crystals allow with the difference between the two mixed elements held as given. A relaxation has settled once its forces are under 0.12 eV/Å and the next step promises under 0.03 eV, or once they are under 0.35 eV/Å and two steps have gained under 0.03 eV.", "check_against_measurements": {"summary": "The calculated electron barriers were compared with 84 published values, for cleanly laid metals and a few silicides on 16 semiconductors, and their difference between two semiconductors under one contact was 0.42 eV off (root mean square), or 0.38 eV without two partly finished cases. Diamond, SiC, GaN and ZnO were then set aside, as their barriers had been 0.6 to 1.2 eV off in separate checks of changing the contact, and on the other eleven it was 0.30 eV off, against 0.58 eV for predicting none, with barriers that were 0.16 eV too low on average, and nearly 0.4 eV on ZnS, ZnTe and CdTe. The difference between two contacts on one III–V crystal was worse than predicting none, and so was that between two nitrides or other such compounds on Si or Ge. On Ge, counting a later comparison, six of the seven contacts that were calculated under 0.35 eV measure 0.49 to 0.60. The ordered alloys, InAs, GaSb, AlSb, AlP, BP, BAs, BeTe, CdSe, the polar faces of CdS, compound contacts on any of these but Si and Ge, hole barriers, interface energies and the effect of changing the face are unchecked.", "properties": {"electron barrier": {"bar": "missed, with an error in a change of 0.42 eV, against a bar of 0.40 and 1.50 for predicting no change, once two partly finished cases are counted", "least_change_taken_as_resolved": "0.45 eV"}}, "failed": {"a barrier's change between two contacts on one III–V crystal": "an error in a change of 0.22 eV, against a bar of 0.40 and 0.17 for predicting no change", "a barrier's change between two nitrides or other such compounds on Si or Ge": "an error in a change of 0.36 eV, against a bar of 0.40 and 0.26 for predicting no change"}}, "notes": ["with one cell, the barrier is that of the arrangement found, and another search could give a different one", "arsenic's chemical potential is against its layers as r²SCAN relaxed them, which lie much further apart than in grey arsenic", "every interface is clean and at 0 K; the search lets the outer 3 to 4 Å of each crystal mix, which for a reactive metal can take up most or all of the contact, as that may be only 11 Å thick", "the search is short and can miss the lowest arrangement, and the barriers have no image lowering or band bending", "the k-mesh is shifted to leave out the zone's centre, so states at a band's very edge aren't sampled; a negative barrier means that the Fermi level lies in the band, and its size is rough", "VASP supplied the band edges' small steps from the k-mesh to the true extrema, and the spin–orbit shift", "the two mixed elements' chemical potentials differ as the energies of formation of GaAs and GaSb do, or as nearly as the contact allows", "Ga₂AsSb is an ordered crystal, which stands for the alloy with equal parts", "a parent compound's calculated gap is 0.2 to 0.4 eV too narrow, so this crystal's is probably narrower than the real alloy's"], "caution": "Some of these results are doubtful; see the notes after them.", "electron_barrier_eV": 0.16, "hole_barrier_eV": 0.26, "hse06_band_gap_eV": 0.41, "interface_energy_J_per_m2": 1.0, "interface_energy_with_no_reservoir_J_per_m2": 1.32, "values_are": "means over the cells", "cells_without_a_result": 0, "barrier_standard_error_eV": 0.14, "barrier_standard_error_is": "from the 0.14 eV by which such a contact's cells usually scatter", "chemical_potentials_against_the_elements_eV": {"Ga": -0.2, "As": -0.63, "Sb": -0.2, "Ni": -0.53, "Si": -0.26}, "cells": [{"contact_face": "(100)", "contact_strains_percent": [-1.9, -1.9], "area_angstrom2": 69.7, "formula": "As16Ga37Ni30Sb20Si50", "electron_barrier_eV": 0.16, "hole_barrier_eV": 0.26, "interface_energy_J_per_m2": 1.0, "rough_electron_barriers_at_the_semiconductors_upper_and_lower_faces_from_the_field_in_its_middle_eV": [0.25, 0.06], "k_mesh": [4, 4, 1], "largest_force_eV_per_angstrom": 0.066, "relaxation_settled": true, "thickest_mixed_layer_angstrom": 0.0, "contact_atoms": 80, "contact_atoms_over_3.6_angstrom_from_the_semiconductors": 53, "structure_from_the_learned_potential": {"lattice_angstrom": [[8.351, 0.0, 0.0], [0.0, 8.351, 0.0], [3.806, 0.273, 41.354]], "species": ["Ni", "Ni", "Ni", "Ni", "Ni", "Si", "Si", "Si", "Si", "Si", "Si", "Si", "Si", "Si", "Si", "Ni", "Ni", "Ni", "Ni", "Ni", "Ga", "Ga", "Ga", "Ga", "Sb", "Sb", "Sb", "Sb", "Ga", "Ga", "Ga", "Ga", "As", "As", "As", "As", "Ga", "Ga", "Ga", "Ga", "Sb", "Sb", "Sb", "Sb", "Ga", "Ga", "Ga", "Ga", "As", "As", "As", "As", "Ga", "Ga", "Ga", "Ga", "Sb", "Sb", "Sb", "Sb", "Ga", "Ga", "Ga", "Ga", "As", "As", "As", "As", "Ga", "Ga", "Ga", "Ga", "Sb", "Sb", "Sb", "Sb", "Ga", "Ga", "Ga", "Ga", "As", "As", "As", "As", "Ga", "Ga", "Ga", "Ga", "Sb", "Sb", "Sb", "Sb", "Ga", "Ni", "Ni", "Ni", "Ni", "Ni", "Si", "Si", "Si", "Si", "Si", "Si", "Si", "Si", "Si", "Si", "Ni", "Ni", "Ni", "Ni", "Ni", "Si", "Si", "Si", "Si", "Si", "Si", "Si", "Si", "Si", "Si", "Ni", "Ni", "Ni", "Ni", "Ni", "Si", "Si", "Si", "Si", "Si", "Si", "Si", "Si", "Si", "Si", "Ni", "Ni", "Ni", "Ni", "Ni", "Si", "Si", "Si", "Si", "Si", "Si", "Si", "Si", "Si", "Si"], "cartesian_positions_angstrom": [[3.886, 7.529, -15.222], [2.232, 2.531, -15.206], [5.594, 4.175, -15.212], [7.237, 0.806, -15.206], [0.559, 5.853, -15.143], [4.753, 5.861, -13.86], [0.573, 1.648, -13.84], [6.414, 2.486, -13.809], [3.044, 0.834, -13.811], [3.892, 3.403, -13.803], [2.233, 6.713, -13.77], [5.552, 8.337, -13.76], [7.254, 4.97, -13.74], [8.051, 7.532, -13.738], [1.419, 4.182, -13.706], [4.686, 1.71, -12.598], [8.095, 3.246, -12.502], [3.144, 5.102, -12.483], [6.372, 6.629, -12.473], [1.387, 0.033, -12.445], [7.622, 8.034, -11.022], [3.611, 3.267, -11.0], [3.376, 0.556, -10.998], [7.561, 5.055, -10.964], [6.333, 2.264, -10.789], [1.757, 6.455, -10.757], [4.772, 6.044, -10.549], [1.065, 2.186, -10.531], [4.209, 0.023, -8.736], [0.03, 4.184, -8.725], [0.093, 0.032, -8.706], [4.289, 3.975, -8.688], [6.294, 8.379, -7.334], [6.313, 4.134, -7.264], [2.137, -0.02, -7.279], [2.136, 4.227, -7.334], [6.259, 6.272, -5.926], [6.26, 2.072, -5.885], [2.09, 6.256, -5.893], [2.088, 2.121, -5.931], [8.351, 6.264, -4.326], [0.0, 2.088, -4.326], [4.176, 6.264, -4.326], [4.176, 2.088, -4.326], [0.0, 0.0, -2.748], [0.0, 4.176, -2.748], [4.176, 0.0, -2.748], [4.176, 4.176, -2.748], [6.264, 8.351, -1.374], [6.264, 4.176, -1.374], [2.088, 0.0, -1.374], [2.088, 4.176, -1.374], [6.264, 6.264, 0.0], [6.264, 2.088, 0.0], [2.088, 6.264, 0.0], [2.088, 2.088, 0.0], [8.351, 6.264, 1.579], [0.0, 2.088, 1.579], [4.176, 6.264, 1.579], [4.176, 2.088, 1.579], [0.0, 0.0, 3.158], [0.0, 4.176, 3.158], [4.176, 0.0, 3.158], [4.176, 4.176, 3.158], [6.264, 8.351, 4.531], [6.264, 4.176, 4.531], [2.088, 0.0, 4.531], [2.088, 4.176, 4.531], [6.25, 6.26, 5.917], [6.252, 2.094, 5.9], [2.09, 6.262, 5.923], [2.097, 2.089, 5.904], [8.348, 2.115, 7.456], [8.341, 6.261, 7.492], [4.178, 2.071, 7.503], [4.175, 6.248, 7.534], [-0.012, 0.034, 9.014], [8.34, 4.171, 9.08], [4.227, 0.0, 9.113], [4.152, 4.139, 9.115], [2.051, 0.027, 10.382], [6.348, 8.317, 10.486], [6.263, 4.092, 10.487], [2.046, 4.17, 10.493], [2.05, 6.336, 11.78], [1.953, 2.036, 11.849], [6.318, 6.16, 11.835], [6.373, 2.036, 11.928], [4.22, 6.967, 13.166], [4.124, 2.119, 13.502], [0.058, 6.164, 13.522], [0.011, 1.949, 13.789], [3.119, 4.586, 14.037], [0.899, 4.313, 15.199], [7.901, 7.968, 15.263], [6.032, 2.691, 15.346], [2.682, 1.12, 15.409], [4.322, 6.119, 15.484], [6.093, 7.007, 16.494], [0.183, 6.124, 16.516], [5.218, 4.436, 16.595], [2.607, 5.239, 16.6], [1.821, 2.792, 16.639], [7.657, 3.607, 16.64], [4.366, 1.925, 16.663], [6.888, 1.083, 16.66], [3.518, 7.789, 16.674], [1.073, 0.285, 16.72], [6.891, 5.316, 18.02], [3.514, 3.602, 18.04], [1.828, 6.914, 18.066], [5.214, 0.273, 18.065], [0.18, 1.959, 18.081], [6.044, 6.951, 19.362], [2.691, 5.271, 19.384], [7.701, 3.638, 19.37], [4.364, 1.943, 19.378], [1.018, 0.263, 19.379], [1.857, 2.78, 19.388], [6.869, 1.111, 19.39], [3.53, 7.774, 19.358], [0.178, 6.114, 19.396], [5.2, 4.461, 19.336], [2.695, 1.095, 20.738], [7.702, 7.794, 20.76], [4.369, 6.116, 20.742], [1.022, 4.444, 20.763], [6.029, 2.797, 20.738], [3.533, 7.784, 22.103], [0.189, 6.119, 22.103], [5.2, 4.453, 22.107], [1.864, 2.773, 22.103], [6.867, 1.117, 22.101], [7.699, 3.617, 22.108], [4.364, 1.946, 22.096], [1.027, 0.272, 22.109], [6.033, 6.956, 22.104], [2.699, 5.282, 22.104], [0.191, 1.946, 23.455], [5.197, 0.278, 23.46], [1.863, 6.949, 23.46], [6.868, 5.29, 23.468], [3.533, 3.613, 23.464], [1.023, 0.272, 24.825], [6.023, 6.954, 24.836], [2.714, 5.289, 24.838], [7.714, 3.619, 24.826], [4.366, 1.944, 24.837], [5.195, 4.465, 24.846], [1.865, 2.768, 24.829], [6.869, 1.124, 24.822], [3.535, 7.775, 24.831], [0.193, 6.122, 24.83]]}, "structure_relaxed_in_r2scan": {"lattice_angstrom": [[8.351, 0.0, 0.0], [0.0, 8.351, 0.0], [3.801, 0.284, 41.416]], "species": ["Ni", "Ni", "Ni", "Ni", "Ni", "Si", "Si", "Si", "Si", "Si", "Si", "Si", "Si", "Si", "Si", "Ni", "Ni", "Ni", "Ni", "Ni", "Ga", "Ga", "Ga", "Ga", "Sb", "Sb", "Sb", "Sb", "Ga", "Ga", "Ga", "Ga", "As", "As", "As", "As", "Ga", "Ga", "Ga", "Ga", "Sb", "Sb", "Sb", "Sb", "Ga", "Ga", "Ga", "Ga", "As", "As", "As", "As", "Ga", "Ga", "Ga", "Ga", "Sb", "Sb", "Sb", "Sb", "Ga", "Ga", "Ga", "Ga", "As", "As", "As", "As", "Ga", "Ga", "Ga", "Ga", "Sb", "Sb", "Sb", "Sb", "Ga", "Ga", "Ga", "Ga", "As", "As", "As", "As", "Ga", "Ga", "Ga", "Ga", "Sb", "Sb", "Sb", "Sb", "Ga", "Ni", "Ni", "Ni", "Ni", "Ni", "Si", "Si", "Si", "Si", "Si", "Si", "Si", "Si", "Si", "Si", "Ni", "Ni", "Ni", "Ni", "Ni", "Si", "Si", "Si", "Si", "Si", "Si", "Si", "Si", "Si", "Si", "Ni", "Ni", "Ni", "Ni", "Ni", "Si", "Si", "Si", "Si", "Si", "Si", "Si", "Si", "Si", "Si", "Ni", "Ni", "Ni", "Ni", "Ni", "Si", "Si", "Si", "Si", "Si", "Si", "Si", "Si", "Si", "Si"], "cartesian_positions_angstrom": [[3.891, 7.52, -15.27], [2.234, 2.518, -15.256], [5.606, 4.155, -15.264], [7.232, 0.795, -15.238], [0.556, 5.842, -15.157], [4.762, 5.842, -13.917], [0.574, 1.627, -13.848], [6.408, 2.479, -13.824], [3.03, 0.824, -13.845], [3.894, 3.386, -13.841], [2.248, 6.7, -13.799], [5.541, 8.328, -13.786], [7.252, 4.948, -13.746], [8.034, 7.52, -13.75], [1.428, 4.158, -13.718], [4.669, 1.697, -12.626], [8.092, 3.225, -12.51], [3.181, 5.087, -12.524], [6.338, 6.604, -12.496], [1.386, -0.005, -12.486], [7.614, 7.978, -11.026], [3.635, 3.27, -10.982], [3.316, 0.575, -11.011], [7.496, 4.995, -10.929], [6.328, 2.179, -10.819], [1.772, 6.404, -10.831], [4.782, 6.101, -10.498], [1.074, 2.272, -10.476], [4.223, 0.093, -8.752], [0.01, 4.132, -8.681], [0.064, 0.102, -8.73], [4.275, 4.003, -8.671], [6.29, 8.398, -7.323], [6.302, 4.135, -7.232], [2.129, -0.01, -7.305], [2.13, 4.251, -7.299], [6.265, 6.283, -5.922], [6.258, 2.071, -5.87], [2.091, 6.285, -5.888], [2.089, 2.122, -5.934], [8.351, 6.264, -4.326], [0.0, 2.088, -4.326], [4.176, 6.264, -4.326], [4.176, 2.088, -4.326], [0.0, 0.0, -2.748], [0.0, 4.176, -2.748], [4.176, 0.0, -2.748], [4.176, 4.176, -2.748], [6.264, 8.351, -1.374], [6.264, 4.176, -1.374], [2.088, 0.0, -1.374], [2.088, 4.176, -1.374], [6.264, 6.264, 0.0], [6.264, 2.088, 0.0], [2.088, 6.264, 0.0], [2.088, 2.088, 0.0], [8.351, 6.264, 1.579], [0.0, 2.088, 1.579], [4.176, 6.264, 1.579], [4.176, 2.088, 1.579], [0.0, 0.0, 3.158], [0.0, 4.176, 3.158], [4.176, 0.0, 3.158], [4.176, 4.176, 3.158], [6.264, 8.351, 4.531], [6.264, 4.176, 4.531], [2.088, 0.0, 4.531], [2.088, 4.176, 4.531], [6.248, 6.259, 5.923], [6.248, 2.094, 5.901], [2.091, 6.263, 5.931], [2.097, 2.087, 5.907], [8.342, 2.121, 7.446], [8.336, 6.266, 7.495], [4.177, 2.075, 7.504], [4.174, 6.254, 7.541], [-0.017, 0.048, 9.013], [8.318, 4.17, 9.076], [4.229, 0.008, 9.126], [4.13, 4.142, 9.12], [2.045, 0.033, 10.383], [6.353, 8.322, 10.496], [6.243, 4.104, 10.476], [2.013, 4.178, 10.485], [2.024, 6.34, 11.796], [1.926, 2.047, 11.863], [6.285, 6.157, 11.859], [6.35, 2.056, 11.938], [4.189, 7.002, 13.18], [4.093, 2.166, 13.461], [0.035, 6.14, 13.531], [-0.024, 1.948, 13.765], [3.174, 4.626, 14.014], [0.909, 4.292, 15.19], [7.916, 7.984, 15.25], [6.025, 2.698, 15.344], [2.766, 1.082, 15.416], [4.342, 6.131, 15.514], [6.122, 7.027, 16.494], [0.196, 6.119, 16.491], [5.222, 4.434, 16.593], [2.608, 5.217, 16.574], [1.859, 2.771, 16.612], [7.658, 3.607, 16.622], [4.389, 1.921, 16.688], [6.886, 1.081, 16.644], [3.545, 7.775, 16.725], [1.109, 0.274, 16.693], [6.908, 5.318, 18.003], [3.526, 3.599, 18.037], [1.826, 6.889, 18.058], [5.234, 0.278, 18.088], [0.192, 1.959, 18.054], [6.055, 6.947, 19.362], [2.699, 5.261, 19.387], [7.714, 3.64, 19.357], [4.372, 1.944, 19.383], [1.018, 0.252, 19.362], [1.864, 2.779, 19.38], [6.884, 1.115, 19.396], [3.534, 7.762, 19.354], [0.181, 6.11, 19.399], [5.208, 4.469, 19.324], [2.693, 1.083, 20.732], [7.709, 7.791, 20.771], [4.378, 6.113, 20.753], [1.025, 4.44, 20.769], [6.041, 2.809, 20.738], [3.534, 7.782, 22.105], [0.193, 6.117, 22.114], [5.206, 4.452, 22.115], [1.868, 2.767, 22.1], [6.867, 1.119, 22.104], [7.701, 3.623, 22.117], [4.365, 1.945, 22.094], [1.034, 0.267, 22.117], [6.035, 6.958, 22.116], [2.703, 5.279, 22.109], [0.196, 1.947, 23.454], [5.193, 0.281, 23.473], [1.87, 6.943, 23.477], [6.867, 5.294, 23.489], [3.533, 3.609, 23.468], [1.02, 0.272, 24.835], [6.014, 6.955, 24.862], [2.723, 5.286, 24.86], [7.716, 3.612, 24.84], [4.36, 1.944, 24.858], [5.187, 4.464, 24.871], [1.867, 2.762, 24.846], [6.871, 1.127, 24.835], [3.535, 7.774, 24.863], [0.196, 6.12, 24.851]]}}], "notes_on_the_results": {"notes": ["at electron barriers under 0.19 eV the Fermi level is inside r²SCAN's own conduction band, whose electrons may hold the barrier up", "the search could add or remove atoms at the chemical potentials given, as if from a reservoir, and the interface energy includes what that gained; had the two crystals been their only source, with pure elements left over or the alloy's proportions shifted, the same cells would give 1.32 J/m², or less if those elements reacted in turn", "along (001) this ordered alloy is a stack of pure planes, and the search tried only three of each face's four endings, so which parent compound's layer meets the contact, and a surplus of up to a plane, may come from that limit or from only a slight preference"]}, "run_times": ["structure search with the learned potential PET-MAD, 2 runs (134 to 153 atoms): 664 to 796 s each on 16 vCPUs (AMD EPYC).", "r²SCAN relaxation in our DFT code (153 atoms): 211 s on 16 vCPUs (AMD EPYC).", "r²SCAN single point in our DFT code (153 atoms): 1,207 s on 16 vCPUs (AMD EPYC)."]}